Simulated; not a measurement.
{"formula": "K4LaTb3Se8", "space_group": "R-3m", "property": "relaxed structure and formation energy", "method": {"name": "r²SCAN+rVV10", "program": "our DFT code"}, "notes": ["A learned potential took the relaxation's first steps, and DFT finished it. No distortion of lower symmetry was looked for, except any that an order of spins or orbitals brings, so the crystal may be unstable against one.", "The hull is built from a list of measured and predicted phases of these elements, in the same method. Most of those were relaxed by a learned potential and then loosely by DFT, which in a few left the potential's cell as it was.", "A label such as K1 counts that element's sites, in the structure's order.", "The formation energy is relative to bcc K, double hcp La, hcp Tb (taken without spin, though weak 5d moments would lower that metal by about 20 meV per atom in r²SCAN with 4f frozen) and trigonal Se.", "Our list of phases has no other structure of this formula, so none was compared.", "Tb is calculated as trivalent, with its 4f electrons held in the core, so their moment and levels are left out. Its PAW file is pslibrary's, regenerated with an added f projector that was set by agreement with VASP.", "Holding 4f in the core leaves false steps in formation energy from one lanthanide to the next. The energy above the hull mostly cancels these steps. A frozen 4f shell overstates the lanthanides' contraction. In our r²SCAN tests against measured cells, insulators' volumes were typically 2% too large with Pr or Nd and 1 to 2% too small with Dy to Tm, against 0.5% too large with Y, La or Lu.", "The gap in r²SCAN+rVV10 is usually too narrow, but the 4f levels that are left out, above all Pr's and Tb's, can really lie inside a wide gap, and make the real one narrower still."], "caution": "Some of these results are doubtful; see the notes after them.", "structure": {"cell": {"a": 8.487, "c": 22.666}, "sites": [["K", "3a", 0, 0, 0], ["K", "9e", 0.5, 0, 0], ["La", "3b", 0, 0, 0.5], ["Tb", "9d", 0.5, 0, 0.5], ["Se", "6c", 0, 0, 0.2358], ["Se", "18h", 0.1616, 0.8384, 0.0963]], "relaxed_in": "r²SCAN+rVV10", "before_relaxation": {"source": "a calculated one from the Alexandria database", "space_group": "R-3m", "cell": {"a": 8.57, "c": 23.063}, "sites": [["K", "3a", 0, 0, 0], ["K", "9e", 0.5, 0, 0], ["La", "3b", 0, 0, 0.5], ["Tb", "9d", 0.5, 0, 0.5], ["Se", "6c", 0, 0, 0.2349], ["Se", "18h", 0.162, 0.838, 0.0974]]}}, "values": {"formation_energy_eV_per_atom": -2.062, "energy_above_hull_meV_per_atom": 7, "band_gap_eV": 2.29, "density_g_per_cm3": 4.95, "volume_Å3_per_atom": 29.45, "magnetic_order_without_4f_moments": "none", "dimensions_of_bonding": 3, "is_polar": false, "nearest_neighbours_Å": {"Tb–Se": 2.89, "La–Se": 2.99, "K–Se": 3.23}, "neighbours": {"K1": "6 Se at 3.23 Å [KSe₆ octahedron, angles 79 to 101°]", "K2": "6 Se (2 at 3.30 and 4 at 3.31 Å) [KSe₆ octahedron, angles 80 to 100°]", "La": "6 Se at 2.99 Å [LaSe₆ octahedron, angles 86 to 94°]", "Tb": "6 Se (4 at 2.89 and 2 at 2.91 Å) [TbSe₆ octahedron, angles 86 to 94°]", "Se1": "3 Tb at 2.91 Å and 3 K at 3.30 Å", "Se2": "2 Tb at 2.89 Å, 1 La at 2.99 Å and 3 K (1 at 3.23 and 2 at 3.31 Å)"}, "lowest_mixture_of_other_formulas": [{"formula": "KTbSe2", "space_group": "R-3m", "share_of_atoms": 0.75, "formation_energy_eV_per_atom": -2.06, "structure_is_by_analogy": true}, {"formula": "KLaSe2", "space_group": "R-3m", "share_of_atoms": 0.25, "formation_energy_eV_per_atom": -2.097, "structure_is_by_analogy": true}], "energy_above_that_mixture_meV_per_atom": 7}, "notes_on_the_results": {"notes": ["Through its 6 Se, La shares edges with 6 Tb. Through its 6 Se, Tb shares edges with 2 La and 4 Tb. That count leaves out K.", "No moments survive from a start with parallel spins.", "Whether the band gap is direct is left open, since the calculated cell is nearly 4 copies of a smaller one, whose bands it folds together."], "on_the_method": {"known_error": "On compounds with a large volume per atom in our tests, it missed measured formation enthalpies by 0.06 eV per atom and volumes by 1.7% on average. Its competing phases and elements may have used any of our builds. Put on one zero, their energies agreed within 0.13 meV per atom in nine of ten, but about one magnetic run in fifty ended in another state."}}, "run_times": {"relaxation_and_ground_state": ["The learned potential PET-OMat, first guess at the structure, which DFT may not use (16 atoms): 10 s on 4 vCPUs (AMD EPYC).", "Our DFT code, r²SCAN+rVV10 single point (16 atoms, 25 k-points, spin-polarised): 46 s on 4 vCPUs (Intel Xeon).", "Our DFT code, r²SCAN+rVV10 single point (16 atoms, 108 k-points): 13 s on 16 vCPUs (Intel Xeon).", "Our DFT code, r²SCAN+rVV10 relaxation (16 atoms, 25 k-points, 5 steps): 14 s on 16 vCPUs (Intel Xeon).", "Our DFT code, r²SCAN+rVV10 single point with band energies (16 atoms, 25 k-points, bands at 35 k-points): 13 s on 16 vCPUs (Intel Xeon).", "Our DFT code, r²SCAN+rVV10 single point with band energies (16 atoms, 25 k-points, bands at 3 k-points): 25 s on 4 vCPUs (Intel Xeon).", "Together these used 16 vCPU-minutes."]}}